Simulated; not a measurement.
{"formula": "Au6Zn2Ga", "space_group": "C2/m", "property": "Bader charges", "method": {"name": "r²SCAN, with Bader's analysis of the density", "program": "our DFT code", "known_error": "In our tests on over 100 crystals, our DFT code's and VASP's mean charges of an element differed by 0.01 e in the median, and by about 0.3 e at most, in perchlorates, where our DFT code's match a calculation with all the electrons."}, "notes": ["Sites are numbered by element in the order of the structure's list, and are given only where an element's atoms differ by 0.05 e or more.", "A Bader charge is not an oxidation state: in a salt it's usually smaller, and in an alloy it also counts how the atoms share the space.", "Our own script averages the atoms' charges, and gives any maximum of the density on a bond between two like atoms of a non-metal or metalloid to those atoms.", "Electrons between the atoms, as in an electride, count as an atom's unless the density has a maximum there.", "The values leave out spin–orbit coupling."], "caution": "The crystal's structure or ground state is in some doubt; see the notes after the results.", "values": {"mean_charges_e": {"Au": -0.35, "Zn": 0.68, "Ga": 0.74}, "charges_of_unlike_sites_e": {"Au1": -0.35, "Au2": -0.25, "Au3": -0.45}, "mean_basin_volumes_Å3": {"Au": 19.2, "Zn": 11.6, "Ga": 12.3}}, "structure": {"cell": {"a": 9.109, "b": 4.06, "c": 8.364, "beta": 103.41}, "sites": [["Au", "4i", 0.0174, 0, 0.3157], ["Au", "4i", 0.3396, 0, 0.4363], ["Au", "4i", 0.3495, 0, 0.0851], ["Zn", "4i", 0.3013, 0, 0.7529], ["Ga", "2a", 0, 0, 0]], "relaxed_in": "r²SCAN", "starting_structure": "a calculated one from the Alexandria database"}, "ground_state": {"method": "r²SCAN", "program": "our DFT code", "energy_above_hull_meV_per_atom": 46, "magnetic_order": "none"}, "notes_on_the_results": {"notes": ["The remaining notes are on the crystal's structure and ground state.", "Another structure of this formula, one from Alexandria in space group C2/c, lies 13 meV per atom below the crystal."]}, "run_times": {"this_property": ["Our DFT code, r²SCAN single point with Bader charges (9 atoms, 576 k-points): 12 s on 16 vCPUs (AMD EPYC)."]}}